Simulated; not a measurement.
{"material": "Rh(111) on Al-ended Ti₃AlC₂(0001) (312 MAX structure)", "family": "metal films on ceramics with which they would react", "design": {"metal": "Rh(111)", "substrate": "Ti3AlC2(0001):Al"}, "interface": "Rh(111) on Al-ended Ti₃AlC₂(0001) (312 MAX structure)", "metal_structure": "fcc", "model": "A clean film on a clean face, at 0 K. It is strained to a common cell with at least six of its atoms to a layer, and never to a smaller one or a multiple of that, even where the two lattices match, so it usually meets the face at many different sites. The work of adhesion is the work to part them, or twice the metal's surface energy if that is less. The contact angle follows from it by the Young–Dupré equation.", "method": "r²SCAN+rVV10 with PAW at 450 eV, in the DFT code. The learned potential PET-MAD searched for the face's reconstruction and the film's placing, and DFT relaxed the lowest that it found, with the ceramic's lower half held and the film's outer layers rigid. There is no dipole correction. Each material's crystal and surface energy, and an insulator's band edges, were calculated once beforehand, and aren't among this design's timed runs.", "check_against_measurements": {"summary": "This method failed its check. On 45 pairs that would react, changes in the work of adhesion were 1.3 J/m² from those of liquid drops, mostly read at second hand, where 0.45 was allowed and predicting none gives 0.94. Under half of the large changes had the right sign. The drops' works were divided by 0.78, for temperature. A real drop lies on the products of its reaction, while this film lies on the unreacted crystal. The angle was not scored, and the height and any barrier are unchecked.", "properties": {}}, "warnings": ["This face's ending names its highest atoms, or an ionic crystal's highest cation, which needn't make up its whole outer plane."], "work_of_adhesion_J_per_m2": 4.84, "work_to_part_J_per_m2": 4.84, "work_to_part_before_sides_relax_J_per_m2": 5.2, "work_to_part_by_PET_MAD_J_per_m2": 4.49, "given_back_as_sides_relax_J_per_m2": {"film": 0.09, "ceramic": 0.28}, "contact_angle_degrees": 36, "metal_surface_energy_J_per_m2": 2.67, "ceramic_surface_energy_mean_of_both_faces_J_per_m2": 2.29, "first_layer_above_highest_ceramic_atom_angstrom": 1.9, "first_layer_to_nearest_ceramic_atom": {"Rh–Ti": {"least_angstrom": 4.35, "mean_angstrom": 4.46, "film_atoms": 9, "film_atoms_near_the_least": 9, "near_means_within_angstrom": 0.35}, "Rh–C": {"least_angstrom": 5.44, "mean_angstrom": 5.53, "film_atoms": 9, "film_atoms_near_the_least": 9, "near_means_within_angstrom": 0.35}, "Rh–Al": {"least_angstrom": 2.43, "mean_angstrom": 2.47, "film_atoms": 9, "film_atoms_near_the_least": 9, "near_means_within_angstrom": 0.35}}, "in_the_top_angstrom_of_a_cell_of_the_bare_face": "1 Al", "area_angstrom2": 56.9, "film_principal_strains": [0.0088, 0.0088], "angle_as_laid_between_film_shortest_in_plane_bond_and_face_shortest_repeat_degrees": 19.1, "k_mesh": [4, 4, 1], "crystals": ["Ti₃AlC₂ is indexed in P63/mmc, with a = 3.064 Å, c = 18.600 Å, as DFT relaxed it. It started from the Materials Project's entry mp-3747, which PET-MAD relaxed first."], "structure_relaxed_by_PET_MAD": {"cell_angstrom": [[1.532, -7.96, 0.0], [7.66, -2.653, 0.0], [0.0, 0.0, 35.95]], "elements": ["Ti", "Ti", "Ti", "Ti", "Ti", "Ti", "Ti", "C", "C", "C", "C", "C", "C", "C", "Ti", "Ti", "Ti", "Ti", "Ti", "Ti", "Ti", "C", "C", "C", "C", "C", "C", "C", "Ti", "Ti", "Ti", "Ti", "Ti", "Ti", "Ti", "Al", "Al", "Al", "Al", "Al", "Al", "Al", "Ti", "Ti", "Ti", "Ti", "Ti", "Ti", "Ti", "C", "C", "C", "C", "C", "C", "C", "Ti", "Ti", "Ti", "Ti", "Ti", "Ti", "Ti", "C", "C", "C", "C", "C", "C", "C", "Ti", "Ti", "Ti", "Ti", "Ti", "Ti", "Ti", "Al", "Al", "Al", "Al", "Al", "Al", "Al", "Rh", "Rh", "Rh", "Rh", "Rh", "Rh", "Rh", "Rh", "Rh", "Rh", "Rh", "Rh", "Rh", "Rh", "Rh", "Rh", "Rh", "Rh", "Rh", "Rh", "Rh", "Rh", "Rh", "Rh", "Rh", "Rh", "Rh", "Rh", "Rh", "Rh", "Rh", "Rh", "Rh", "Rh", "Rh", "Rh"], "positions_angstrom": [[4.596, -6.191, 5.5], [1.532, -6.191, 5.5], [3.064, -3.538, 5.5], [7.66, -6.191, 5.5], [1.532, -0.884, 5.5], [6.128, -3.538, 5.5], [6.128, -8.845, 5.5], [6.128, -7.076, 6.523], [3.064, -7.076, 6.523], [4.596, -4.422, 6.523], [1.532, -4.422, 6.523], [3.064, -1.769, 6.523], [7.66, -4.422, 6.523], [7.66, -9.729, 6.523], [7.66, -7.961, 7.852], [4.596, -7.961, 7.852], [6.128, -5.307, 7.852], [3.064, -5.307, 7.852], [4.596, -2.654, 7.852], [1.532, -2.654, 7.852], [0.0, -0.0, 7.852], [4.596, -6.192, 9.13], [1.532, -6.192, 9.13], [3.064, -3.538, 9.13], [7.66, -6.192, 9.13], [1.532, -0.885, 9.13], [6.128, -3.538, 9.13], [6.128, -8.845, 9.13], [6.128, -7.076, 10.205], [3.064, -7.076, 10.205], [4.596, -4.423, 10.205], [1.532, -4.423, 10.205], [3.064, -1.769, 10.205], [7.66, -4.423, 10.205], [7.66, -9.73, 10.205], [7.66, -7.96, 12.492], [4.596, -7.96, 12.492], [6.128, -5.307, 12.492], [3.064, -5.307, 12.492], [4.596, -2.653, 12.492], [1.532, -2.653, 12.492], [0.0, 0.0, 12.492], [6.131, -7.079, 14.783], [3.067, -7.076, 14.783], [4.598, -4.425, 14.783], [1.537, -4.425, 14.783], [3.069, -1.77, 14.783], [7.663, -4.424, 14.784], [7.662, -9.73, 14.783], [4.595, -6.194, 15.86], [1.538, -6.19, 15.86], [3.069, -3.544, 15.86], [7.662, -6.195, 15.856], [1.537, -0.888, 15.856], [6.131, -3.539, 15.856], [6.131, -8.847, 15.86], [7.671, -7.959, 17.161], [4.594, -7.955, 17.16], [6.116, -5.309, 17.153], [3.067, -5.307, 17.185], [4.597, -2.661, 17.16], [1.545, -2.666, 17.153], [7.67, -2.639, 17.154], [6.115, -7.072, 18.439], [3.063, -7.067, 18.49], [4.594, -4.433, 18.49], [1.548, -4.425, 18.489], [3.072, -1.787, 18.44], [7.664, -4.424, 18.415], [7.676, -9.718, 18.44], [4.606, -6.206, 19.582], [1.52, -6.188, 19.582], [3.078, -3.525, 19.58], [7.635, -6.174, 19.49], [1.536, -0.918, 19.492], [6.162, -3.522, 19.491], [6.131, -8.844, 19.5], [7.061, -7.542, 21.852], [4.542, -8.692, 21.853], [6.042, -4.998, 21.87], [3.071, -5.302, 21.954], [5.267, -2.343, 21.855], [1.323, -2.893, 21.869], [7.982, -2.728, 21.87], [7.682, -8.631, 23.901], [5.177, -7.613, 23.903], [10.233, -9.438, 23.903], [7.21, -5.919, 23.832], [4.6, -5.0, 23.904], [9.702, -6.79, 23.907], [8.133, -11.238, 23.833], [5.549, -10.287, 23.904], [10.724, -12.032, 23.83], [8.707, -9.752, 26.122], [6.136, -8.843, 26.092], [11.256, -10.602, 26.112], [8.182, -7.093, 26.112], [5.638, -6.163, 26.123], [10.732, -7.959, 26.134], [9.2, -12.382, 26.098], [6.63, -11.49, 26.111], [11.724, -13.27, 26.123], [9.711, -10.908, 28.263], [7.157, -10.023, 28.263], [4.604, -9.139, 28.263], [9.2, -8.254, 28.263], [6.647, -7.37, 28.263], [4.093, -6.485, 28.263], [8.689, -5.601, 28.263], [6.136, -4.716, 28.263], [3.583, -3.832, 28.263], [7.668, -8.549, 30.45], [5.115, -7.664, 30.45], [10.221, -9.433, 30.45], [7.157, -5.896, 30.45], [4.604, -5.011, 30.45], [9.711, -6.78, 30.45], [8.179, -11.202, 30.45], [5.625, -10.318, 30.45], [10.732, -12.087, 30.45]]}, "structure_relaxed_by_DFT": {"cell_angstrom": [[1.532, -7.96, 0.0], [7.66, -2.653, 0.0], [0.0, 0.0, 35.95]], "elements": ["Ti", "Ti", "Ti", "Ti", "Ti", "Ti", "Ti", "C", "C", "C", "C", "C", "C", "C", "Ti", "Ti", "Ti", "Ti", "Ti", "Ti", "Ti", "C", "C", "C", "C", "C", "C", "C", "Ti", "Ti", "Ti", "Ti", "Ti", "Ti", "Ti", "Al", "Al", "Al", "Al", "Al", "Al", "Al", "Ti", "Ti", "Ti", "Ti", "Ti", "Ti", "Ti", "C", "C", "C", "C", "C", "C", "C", "Ti", "Ti", "Ti", "Ti", "Ti", "Ti", "Ti", "C", "C", "C", "C", "C", "C", "C", "Ti", "Ti", "Ti", "Ti", "Ti", "Ti", "Ti", "Al", "Al", "Al", "Al", "Al", "Al", "Al", "Rh", "Rh", "Rh", "Rh", "Rh", "Rh", "Rh", "Rh", "Rh", "Rh", "Rh", "Rh", "Rh", "Rh", "Rh", "Rh", "Rh", "Rh", "Rh", "Rh", "Rh", "Rh", "Rh", "Rh", "Rh", "Rh", "Rh", "Rh", "Rh", "Rh", "Rh", "Rh", "Rh", "Rh", "Rh", "Rh"], "positions_angstrom": [[4.596, -6.191, 5.5], [1.532, -6.191, 5.5], [3.064, -3.538, 5.5], [7.66, -6.191, 5.5], [1.532, -0.884, 5.5], [6.128, -3.538, 5.5], [6.128, -8.845, 5.5], [6.128, -7.076, 6.523], [3.064, -7.076, 6.523], [4.596, -4.422, 6.523], [1.532, -4.422, 6.523], [3.064, -1.769, 6.523], [7.66, -4.422, 6.523], [7.66, -9.729, 6.523], [7.66, -7.961, 7.852], [4.596, -7.961, 7.852], [6.128, -5.307, 7.852], [3.064, -5.307, 7.852], [4.596, -2.654, 7.852], [1.532, -2.654, 7.852], [0.0, -0.0, 7.852], [4.596, -6.192, 9.13], [1.532, -6.192, 9.13], [3.064, -3.538, 9.13], [7.66, -6.192, 9.13], [1.532, -0.885, 9.13], [6.128, -3.538, 9.13], [6.128, -8.845, 9.13], [6.128, -7.076, 10.205], [3.064, -7.076, 10.205], [4.596, -4.423, 10.205], [1.532, -4.423, 10.205], [3.064, -1.769, 10.205], [7.66, -4.423, 10.205], [7.66, -9.73, 10.205], [7.66, -7.96, 12.492], [4.596, -7.96, 12.492], [6.128, -5.307, 12.492], [3.064, -5.307, 12.492], [4.596, -2.653, 12.492], [1.532, -2.653, 12.492], [0.0, 0.0, 12.492], [6.128, -7.077, 14.783], [3.065, -7.073, 14.784], [4.595, -4.424, 14.784], [1.536, -4.424, 14.784], [3.068, -1.77, 14.783], [7.662, -4.423, 14.78], [7.661, -9.727, 14.783], [4.594, -6.192, 15.862], [1.537, -6.188, 15.862], [3.068, -3.543, 15.862], [7.661, -6.192, 15.853], [1.535, -0.885, 15.853], [6.13, -3.538, 15.853], [6.13, -8.845, 15.858], [7.666, -7.957, 17.15], [4.593, -7.96, 17.15], [6.119, -5.307, 17.142], [3.067, -5.308, 17.174], [4.6, -2.66, 17.15], [1.54, -2.664, 17.143], [7.668, -2.645, 17.142], [6.112, -7.071, 18.424], [3.062, -7.072, 18.47], [4.597, -4.43, 18.471], [1.542, -4.421, 18.47], [3.072, -1.788, 18.423], [7.663, -4.423, 18.399], [7.676, -9.716, 18.423], [4.606, -6.202, 19.562], [1.523, -6.192, 19.56], [3.072, -3.528, 19.562], [7.629, -6.168, 19.48], [1.532, -0.926, 19.479], [6.169, -3.521, 19.48], [6.131, -8.846, 19.483], [6.922, -7.498, 21.827], [4.57, -8.837, 21.829], [6.011, -4.931, 21.848], [3.065, -5.307, 21.944], [5.371, -2.244, 21.827], [1.268, -2.946, 21.848], [8.052, -2.737, 21.848], [7.68, -8.602, 23.853], [5.15, -7.626, 23.853], [10.214, -9.427, 23.884], [7.19, -5.92, 23.8], [4.595, -5.02, 23.883], [9.716, -6.782, 23.884], [8.135, -11.223, 23.798], [5.57, -10.306, 23.853], [10.732, -12.044, 23.8], [8.692, -9.747, 26.074], [6.135, -8.845, 26.044], [11.25, -10.602, 26.063], [8.183, -7.089, 26.062], [5.638, -6.179, 26.074], [10.73, -7.961, 26.099], [9.198, -12.382, 26.051], [6.631, -11.498, 26.061], [11.734, -13.263, 26.074], [9.71, -10.908, 28.209], [7.156, -10.024, 28.209], [4.603, -9.139, 28.209], [9.199, -8.255, 28.209], [6.646, -7.37, 28.209], [4.092, -6.486, 28.209], [8.688, -5.601, 28.209], [6.135, -4.717, 28.209], [3.582, -3.832, 28.209], [7.667, -8.55, 30.396], [5.114, -7.665, 30.396], [10.22, -9.434, 30.396], [7.156, -5.896, 30.396], [4.603, -5.012, 30.396], [9.71, -6.781, 30.396], [8.178, -11.203, 30.396], [5.624, -10.318, 30.396], [10.731, -12.087, 30.396]]}, "notes_on_the_results": {"warnings": ["The ceramic itself would cleave for less than the work of adhesion, at 4.58 J/m².", "By PET-MAD's energies of known phases, these two would react, by 0.37 eV an atom. This is their contact before any new phase has grown."]}, "run_times": ["search of a film's placings with PET-MAD (120 atoms): 85 s on 16 vCPUs (AMD EPYC).", "r²SCAN+rVV10 relaxation of a slab, 5 runs (36 to 120 atoms): 58 to 1,357 s each on 16 vCPUs (AMD EPYC, Intel Xeon)."]}